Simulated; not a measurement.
{"material": "amorphous Dy₀.₉Si₀.₁O₁.₅₅ on SiGe", "family": "amorphous insulators on silicon, germanium and other cubic channels", "design": {"channel": "SiGe", "host": "Dy", "guest": "Si", "share": 0.1, "nitrogen": 0}, "what": "one periodic stack of amorphous Dy₀.₉Si₀.₁O₁.₅₅ and SiGe(001), with two interfaces", "formula": "Dy40Ge44O84Si48", "method": "A stack is periodic, with two abrupt interfaces on SiGe(001), and has no native oxide, interlayer, hydrogen or fixed charge. The insulator has just enough extra anions to take the electrons of the faces' cut bonds. The channel is an unstrained, ordered cell of eight atoms, and not a random alloy. The insulator was melted and quenched between the faces by the learned potential PET-MAD, with every mass set to 25 u, under restraints that keep the channel whole, its back bonds free of anions, the anions apart and the film unpolarised. Then r²SCAN relaxed it for up to about eight steps at one k-point, with the channel's inner planes held, and lined up the two sides by the potentials at their atoms. The insulator's edges are medians over 6 cells of the glass alone, which PET-MAD quenched and r²SCAN relaxed. They are from PBE0 with 1/ε∞ of exact exchange, in one snapshot of PET-MAD's zero-point and 300 K vibrations. The channel's edges are HSE06's at r²SCAN's lattice, with the valence edge raised as spin–orbit coupling raises r²SCAN's. The code is our DFT code, but for the channel's lattice and spin–orbit shift and the glass's ε∞, which are VASP's.", "check_against_measurements": {"summary": "This method failed its check, against internal photoemission from one group on 12 channels and photoemission from seven groups on silicon. Between channels, a change in the insulator's conduction edge over the channel's valence edge was 0.68 eV off (root mean square), where 0.5 was allowed and predicting no change gives 0.70. A change of insulator was 0.69 eV off for electrons, against 0.64, and 0.87 for holes, against 0.92. Without silica, both were about twice as far off as predicting no change. Against internal photoemission, the conduction edges of insulators other than silica lay 0.5 eV too low on silicon, on average, and 0.5 eV too high on germanium. Barriers for holes were 0.7 eV too high on average, and Al₂O₃'s and HfO₂'s on silicon 0.9 to 2.3 eV too high. Nine of the alloy channels weren't compared, SiGe among them. The channel's gap, which the barrier for electrons subtracts, is unchecked, as are the density, the permittivity and the bonds.", "properties": {}}, "known_limit": "Where our DFT code holds a lanthanide's 4f shell in the core, it uses pslibrary's PAW files with an added f projector. That projector was set by agreement with VASP, so a repeat in VASP isn't wholly independent.", "caveats": ["The potential feels no long-range field, and it sets where the ions near the interface end up, and so the interface's dipole. Melting eight pairs again in r²SCAN moved their mean barriers by up to 0.7 eV, and the standard errors leave that out.", "A stack has a gap if r²SCAN gives it over 0.3 eV at its one k-point. The others are averaged in, and the mean is unsound if they are the majority.", "The learned potential treated Dy as Y. DFT has Dy with its 4f shell in the core, so the edges leave out any 4f levels.", "By our own rule, a cell is partly crystallised if its cations' strongest Bragg peak is over half a perfect crystal's. Glassy ones have 0.15 to 0.4 of it, and some lie between.", "The hybrid's gaps of these glasses can miss those of real films by about 2 eV either way. Silica's is 9.9 eV against a measured 8.9 (Afanas'ev and Stesmans, 2000)."], "this_stack": {"electron_barrier_ev": 2.176, "hole_barrier_ev": 2.569, "r2scan_gap_at_one_k_point_ev": 0.646}, "mean_of_all_stacks": {"electron_barrier_ev": 1.924, "hole_barrier_ev": 2.821, "percent_with_a_gap": 100.0}, "partly_crystallised": false, "strongest_bragg_peak_of_the_cations": 0.274, "mean_atom_of_the_channel_faces": {"bonds_to_insulator_anions": 2.062, "bonds_to_insulator_cations": 0.0, "bonds_along_the_face": 0.0, "share_with_under_four_bonds": 0.062}, "largest_force_left_ev_angstrom": 0.043, "quench_ps": 13.8, "structure_from_learned_potential": {"lattice_angstrom": [[11.106, 0.0, 0.0], [0.0, 11.106, 0.0], [0.0, 0.0, 30.686]], "sites_fractional": [["Si", 0.9912, 0.9594, 0.4508], ["Ge", 0.285, 0.2445, 0.4498], ["Si", 0.0746, 0.4914, 0.4823], ["Ge", 0.2304, 0.7195, 0.4533], ["Si", 0.5266, 0.007, 0.4534], ["Ge", 0.7203, 0.2395, 0.4512], ["Si", 0.4812, 0.4643, 0.4558], ["Ge", 0.7819, 0.7618, 0.4474], ["Si", 0.1228, 0.3743, 0.416], ["Ge", 0.3925, 0.1091, 0.4041], ["Si", 0.1214, 0.8582, 0.4043], ["Ge", 0.3784, 0.609, 0.4099], ["Si", 0.6136, 0.3749, 0.4042], ["Ge", 0.8851, 0.1222, 0.4125], ["Si", 0.6287, 0.8718, 0.4072], ["Ge", 0.9022, 0.6014, 0.4109], ["Si", 0.0047, 0.2522, 0.366], ["Ge", 0.2452, 0.9952, 0.3623], ["Si", 0.9965, 0.7394, 0.3607], ["Ge", 0.2422, 0.4949, 0.364], ["Si", 0.5018, 0.2464, 0.3597], ["Ge", 0.7501, 0.0039, 0.3632], ["Si", 0.5007, 0.7454, 0.3643], ["Ge", 0.7493, 0.5056, 0.3634], ["Si", 0.1223, 0.125, 0.3167], ["Ge", 0.3778, 0.375, 0.3167], ["Si", 0.1223, 0.625, 0.3167], ["Ge", 0.3778, 0.875, 0.3167], ["Si", 0.6223, 0.125, 0.3167], ["Ge", 0.8778, 0.375, 0.3167], ["Si", 0.6223, 0.625, 0.3167], ["Ge", 0.8778, 0.875, 0.3167], ["Si", 0.0027, 0.0, 0.2714], ["Ge", 0.2472, 0.25, 0.2714], ["Si", 0.0027, 0.5, 0.2714], ["Ge", 0.2472, 0.75, 0.2714], ["Si", 0.5027, 0.0, 0.2714], ["Ge", 0.7472, 0.25, 0.2714], ["Si", 0.5027, 0.5, 0.2714], ["Ge", 0.7472, 0.75, 0.2714], ["Si", 0.1223, 0.375, 0.2262], ["Ge", 0.3778, 0.125, 0.2262], ["Si", 0.1223, 0.875, 0.2262], ["Ge", 0.3778, 0.625, 0.2262], ["Si", 0.6223, 0.375, 0.2262], ["Ge", 0.8778, 0.125, 0.2262], ["Si", 0.6223, 0.875, 0.2262], ["Ge", 0.8778, 0.625, 0.2262], ["Si", 0.0027, 0.25, 0.181], ["Ge", 0.2472, 0.0, 0.181], ["Si", 0.0027, 0.75, 0.181], ["Ge", 0.2472, 0.5, 0.181], ["Si", 0.5027, 0.25, 0.181], ["Ge", 0.7472, 0.0, 0.181], ["Si", 0.5027, 0.75, 0.181], ["Ge", 0.7472, 0.5, 0.181], ["Si", 0.1223, 0.125, 0.1357], ["Ge", 0.3778, 0.375, 0.1357], ["Si", 0.1223, 0.625, 0.1357], ["Ge", 0.3778, 0.875, 0.1357], ["Si", 0.6223, 0.125, 0.1357], ["Ge", 0.8778, 0.375, 0.1357], ["Si", 0.6223, 0.625, 0.1357], ["Ge", 0.8778, 0.875, 0.1357], ["Si", 0.0003, 0.9997, 0.0885], ["Ge", 0.2456, 0.2576, 0.0905], ["Si", 0.9952, 0.5071, 0.0916], ["Ge", 0.2427, 0.753, 0.0863], ["Si", 0.5015, 0.0008, 0.0904], ["Ge", 0.748, 0.2524, 0.0914], ["Si", 0.4952, 0.5058, 0.0896], ["Ge", 0.7506, 0.7505, 0.0901], ["Si", 0.1176, 0.3891, 0.0466], ["Ge", 0.3839, 0.1367, 0.0477], ["Si", 0.1109, 0.8753, 0.0386], ["Ge", 0.3755, 0.6301, 0.0392], ["Si", 0.6293, 0.3873, 0.0486], ["Ge", 0.8813, 0.1352, 0.045], ["Si", 0.6229, 0.8757, 0.0452], ["Ge", 0.8929, 0.6445, 0.0438], ["Si", 0.0252, 0.2477, 0.0014], ["Ge", 0.2371, 0.0341, 0.0018], ["Si", 0.0287, 0.7691, 0.9739], ["Ge", 0.213, 0.5283, 0.9933], ["Si", 0.5251, 0.251, 0.0047], ["Ge", 0.7277, 0.031, 0.0013], ["Si", 0.5305, 0.7336, 0.9979], ["Ge", 0.7455, 0.5177, 0.0019], ["O", 0.4837, 0.8084, 0.9572], ["Dy", 0.2691, 0.295, 0.5509], ["O", 0.0864, 0.3182, 0.8203], ["O", 0.0817, 0.2643, 0.5628], ["O", 0.1654, 0.6492, 0.8193], ["O", 0.0778, 0.0113, 0.8245], ["O", 0.1278, 0.656, 0.9671], ["Dy", 0.1485, 0.706, 0.8855], ["Dy", 0.8326, 0.8615, 0.9033], ["O", 0.2446, 0.4458, 0.9453], ["Dy", 0.6698, 0.9617, 0.7127], ["O", 0.9538, 0.7515, 0.864], ["Dy", 0.1355, 0.3338, 0.8896], ["O", 0.443, 0.9517, 0.6847], ["Dy", 0.0685, 0.3254, 0.6309], ["O", 0.4545, 0.606, 0.6773], ["Dy", 0.1614, 0.0193, 0.8953], ["O", 0.7901, 0.9744, 0.6524], ["Dy", 0.0049, 0.5124, 0.813], ["Dy", 0.7402, 0.5246, 0.5196], ["Dy", 0.5875, 0.3429, 0.7235], ["O", 0.1877, 0.7567, 0.5949], ["Si", 0.6854, 0.6711, 0.8296], ["Dy", 0.2968, 0.4719, 0.7025], ["O", 0.1194, 0.0126, 0.5743], ["Dy", 0.8537, 0.556, 0.9092], ["O", 0.4765, 0.9537, 0.5002], ["O", 0.6892, 0.3944, 0.6535], ["O", 0.6362, 0.8701, 0.5704], ["O", 0.5739, 0.2379, 0.7885], ["O", 0.3388, 0.9686, 0.594], ["O", 0.7368, 0.3189, 0.5017], ["Dy", 0.8276, 0.6408, 0.7198], ["Si", 0.2144, 0.0346, 0.6139], ["O", 0.9639, 0.3162, 0.9611], ["O", 0.5537, 0.9425, 0.772], ["Dy", 0.5152, 0.5032, 0.6212], ["O", 0.1315, 0.4975, 0.7502], ["Dy", 0.8288, 0.2137, 0.9206], ["O", 0.718, 0.708, 0.4965], ["O", 0.4226, 0.6805, 0.5887], ["O", 0.9496, 0.1774, 0.664], ["O", 0.2842, 0.091, 0.7816], ["O", 0.6285, 0.1557, 0.6913], ["O", 0.7662, 0.1941, 0.8523], ["O", 0.395, 0.3533, 0.4733], ["O", 0.3067, 0.025, 0.9501], ["O", 0.4575, 0.307, 0.963], ["Dy", 0.1377, 0.7053, 0.7433], ["Dy", 0.9446, 0.1754, 0.8205], ["Dy", 0.9098, 0.2789, 0.5391], ["O", 0.1017, 0.6368, 0.4759], ["Si", 0.8215, 0.4514, 0.6441], ["O", 0.8786, 0.8826, 0.4739], ["Dy", 0.912, 0.8494, 0.7996], ["O", 0.9561, 0.6667, 0.7711], ["Dy", 0.3363, 0.7874, 0.6414], ["O", 0.2112, 0.6662, 0.6795], ["O", 0.0035, 0.1706, 0.89], ["O", 0.8151, 0.9644, 0.8442], ["O", 0.579, 0.1563, 0.5998], ["O", 0.1757, 0.3277, 0.6882], ["O", 0.1241, 0.1479, 0.9843], ["O", 0.3662, 0.4367, 0.5829], ["O", 0.0635, 0.8686, 0.9359], ["Dy", 0.3469, 0.5797, 0.8135], ["O", 0.0745, 0.9839, 0.4932], ["O", 0.1489, 0.9114, 0.7525], ["Dy", 0.9481, 0.9438, 0.5514], ["O", 0.8963, 0.7234, 0.9562], ["O", 0.5274, 0.0063, 0.8752], ["O", 0.7775, 0.5577, 0.84], ["O", 0.829, 0.5983, 0.6428], ["Dy", 0.4189, 0.4544, 0.9103], ["O", 0.8629, 0.3735, 0.5998], ["Dy", 0.3765, 0.2714, 0.8146], ["O", 0.9445, 0.4649, 0.5054], ["Dy", 0.6949, 0.365, 0.8327], ["O", 0.1707, 0.9758, 0.659], ["O", 0.5076, 0.3042, 0.8715], ["O", 0.676, 0.7469, 0.8761], ["Dy", 0.3729, 0.9268, 0.7497], ["O", 0.8227, 0.1004, 0.5586], ["O", 0.2793, 0.1538, 0.4993], ["Dy", 0.2642, 0.9589, 0.5243], ["O", 0.5501, 0.624, 0.8167], ["O", 0.6194, 0.6225, 0.9842], ["O", 0.8706, 0.3499, 0.7877], ["O", 0.3015, 0.4194, 0.8545], ["O", 0.9215, 0.4261, 0.6824], ["O", 0.6184, 0.1495, 0.9819], ["Dy", 0.645, 0.0531, 0.8222], ["O", 0.6546, 0.6001, 0.5759], ["Dy", 0.4496, 0.1465, 0.6515], ["Dy", 0.2484, 0.5937, 0.5626], ["O", 0.7912, 0.0172, 0.9484], ["O", 0.2999, 0.7649, 0.504], ["O", 0.1129, 0.5107, 0.6071], ["O", 0.0275, 0.5075, 0.8855], ["O", 0.5447, 0.5344, 0.4958], ["O", 0.8416, 0.9813, 0.7487], ["O", 0.672, 0.5184, 0.7375], ["O", 0.9151, 0.7953, 0.5909], ["Dy", 0.444, 0.1449, 0.9145], ["O", 0.2671, 0.8634, 0.8754], ["O", 0.9741, 0.7769, 0.6936], ["O", 0.2786, 0.1788, 0.8789], ["O", 0.0541, 0.1293, 0.7526], ["O", 0.6792, 0.7645, 0.694], ["O", 0.7325, 0.7457, 0.787], ["Dy", 0.044, 0.6818, 0.6335], ["O", 0.758, 0.3894, 0.9031], ["O", 0.6228, 0.1123, 0.4723], ["O", 0.4453, 0.3398, 0.674], ["O", 0.3561, 0.7281, 0.7586], ["O", 0.3733, 0.6354, 0.8855], ["O", 0.187, 0.4491, 0.5125], ["Dy", 0.9795, 0.9914, 0.6931], ["Dy", 0.0312, 0.3271, 0.7343], ["Dy", 0.4565, 0.8159, 0.8888], ["O", 0.404, 0.4302, 0.7644], ["Dy", 0.7435, 0.7806, 0.6221], ["O", 0.2599, 0.1764, 0.6159], ["Dy", 0.764, 0.1697, 0.6381], ["Dy", 0.6272, 0.0501, 0.5468], ["Si", 0.1464, 0.0404, 0.7787], ["Dy", 0.5358, 0.7331, 0.5349], ["Dy", 0.5472, 0.6671, 0.7376]]}, "structure_after_r2scan": {"lattice_angstrom": [[11.106, 0.0, 0.0], [0.0, 11.106, 0.0], [0.0, 0.0, 30.686]], "sites_fractional": [["Si", 0.9931, 0.9565, 0.4511], ["Ge", 0.2901, 0.2418, 0.45], ["Si", 0.0788, 0.4824, 0.4821], ["Ge", 0.2326, 0.7156, 0.4532], ["Si", 0.5299, 0.0042, 0.4521], ["Ge", 0.7231, 0.2353, 0.4504], ["Si", 0.4853, 0.4619, 0.4542], ["Ge", 0.7847, 0.7592, 0.4467], ["Si", 0.1274, 0.3683, 0.4166], ["Ge", 0.394, 0.1072, 0.4035], ["Si", 0.122, 0.8549, 0.4043], ["Ge", 0.3802, 0.6079, 0.4094], ["Si", 0.6181, 0.3708, 0.4036], ["Ge", 0.8882, 0.1206, 0.413], ["Si", 0.6314, 0.8678, 0.4069], ["Ge", 0.903, 0.5991, 0.4103], ["Si", 0.0055, 0.2519, 0.3658], ["Ge", 0.2444, 0.9937, 0.3622], ["Si", 0.9949, 0.738, 0.3603], ["Ge", 0.2422, 0.4929, 0.3639], ["Si", 0.5018, 0.2462, 0.3592], ["Ge", 0.7506, 0.0033, 0.3632], ["Si", 0.5005, 0.7453, 0.3636], ["Ge", 0.7495, 0.5047, 0.3626], ["Si", 0.1223, 0.125, 0.3167], ["Ge", 0.3778, 0.375, 0.3167], ["Si", 0.1223, 0.625, 0.3167], ["Ge", 0.3778, 0.875, 0.3167], ["Si", 0.6223, 0.125, 0.3167], ["Ge", 0.8778, 0.375, 0.3167], ["Si", 0.6223, 0.625, 0.3167], ["Ge", 0.8778, 0.875, 0.3167], ["Si", 0.0027, 0.0, 0.2714], ["Ge", 0.2472, 0.25, 0.2714], ["Si", 0.0027, 0.5, 0.2714], ["Ge", 0.2472, 0.75, 0.2714], ["Si", 0.5027, 0.0, 0.2714], ["Ge", 0.7472, 0.25, 0.2714], ["Si", 0.5027, 0.5, 0.2714], ["Ge", 0.7472, 0.75, 0.2714], ["Si", 0.1223, 0.375, 0.2262], ["Ge", 0.3778, 0.125, 0.2262], ["Si", 0.1223, 0.875, 0.2262], ["Ge", 0.3778, 0.625, 0.2262], ["Si", 0.6223, 0.375, 0.2262], ["Ge", 0.8778, 0.125, 0.2262], ["Si", 0.6223, 0.875, 0.2262], ["Ge", 0.8778, 0.625, 0.2262], ["Si", 0.0027, 0.25, 0.181], ["Ge", 0.2472, 0.0, 0.181], ["Si", 0.0027, 0.75, 0.181], ["Ge", 0.2472, 0.5, 0.181], ["Si", 0.5027, 0.25, 0.181], ["Ge", 0.7472, 0.0, 0.181], ["Si", 0.5027, 0.75, 0.181], ["Ge", 0.7472, 0.5, 0.181], ["Si", 0.1223, 0.125, 0.1357], ["Ge", 0.3778, 0.375, 0.1357], ["Si", 0.1223, 0.625, 0.1357], ["Ge", 0.3778, 0.875, 0.1357], ["Si", 0.6223, 0.125, 0.1357], ["Ge", 0.8778, 0.375, 0.1357], ["Si", 0.6223, 0.625, 0.1357], ["Ge", 0.8778, 0.875, 0.1357], ["Si", 0.9997, 0.0015, 0.0877], ["Ge", 0.2466, 0.2587, 0.0902], ["Si", 0.9958, 0.5055, 0.0919], ["Ge", 0.2416, 0.7554, 0.0858], ["Si", 0.4997, 0.0035, 0.0902], ["Ge", 0.748, 0.2529, 0.0919], ["Si", 0.4908, 0.5087, 0.0903], ["Ge", 0.7444, 0.7537, 0.0893], ["Si", 0.1197, 0.3909, 0.0463], ["Ge", 0.3868, 0.1415, 0.0462], ["Si", 0.1143, 0.8817, 0.0367], ["Ge", 0.3753, 0.6329, 0.0382], ["Si", 0.6229, 0.3857, 0.0505], ["Ge", 0.8831, 0.1407, 0.0443], ["Si", 0.6215, 0.8833, 0.0434], ["Ge", 0.9098, 0.6572, 0.0445], ["Si", 0.028, 0.2527, 0.0004], ["Ge", 0.24, 0.0402, 0.0002], ["Si", 0.0315, 0.7788, 0.9723], ["Ge", 0.2117, 0.5319, 0.9924], ["Si", 0.5254, 0.2576, 0.0026], ["Ge", 0.7305, 0.0385, 0.0004], ["Si", 0.5305, 0.7386, 0.9979], ["Ge", 0.7374, 0.5466, 0.0206], ["O", 0.485, 0.7977, 0.9538], ["Dy", 0.267, 0.2849, 0.5525], ["O", 0.0838, 0.3232, 0.8184], ["O", 0.0809, 0.2517, 0.5631], ["O", 0.1593, 0.6598, 0.8177], ["O", 0.0732, 0.0151, 0.8249], ["O", 0.1265, 0.6607, 0.9664], ["Dy", 0.1513, 0.714, 0.8844], ["Dy", 0.8234, 0.8712, 0.9012], ["O", 0.2412, 0.4517, 0.9435], ["Dy", 0.6662, 0.9551, 0.7113], ["O", 0.9435, 0.7527, 0.8644], ["Dy", 0.1314, 0.3403, 0.8884], ["O", 0.4476, 0.9503, 0.6847], ["Dy", 0.0693, 0.3055, 0.6327], ["O", 0.4509, 0.6004, 0.6753], ["Dy", 0.1592, 0.027, 0.8942], ["O", 0.7856, 0.9618, 0.6503], ["Dy", 0.004, 0.5198, 0.8122], ["Dy", 0.7433, 0.5209, 0.5182], ["Dy", 0.59, 0.3387, 0.7223], ["O", 0.1904, 0.7433, 0.5937], ["Si", 0.6792, 0.678, 0.8274], ["Dy", 0.2948, 0.4684, 0.7005], ["O", 0.1225, 0.0001, 0.5753], ["Dy", 0.8561, 0.5749, 0.9058], ["O", 0.4786, 0.9498, 0.4985], ["O", 0.6892, 0.3875, 0.6534], ["O", 0.6388, 0.8614, 0.5691], ["O", 0.5724, 0.2421, 0.7886], ["O", 0.3422, 0.9595, 0.5927], ["O", 0.7383, 0.3173, 0.5001], ["Dy", 0.8224, 0.6439, 0.7195], ["Si", 0.2188, 0.0216, 0.6145], ["O", 0.9677, 0.3237, 0.9604], ["O", 0.5487, 0.9499, 0.7719], ["Dy", 0.5189, 0.4962, 0.6202], ["O", 0.1361, 0.5018, 0.7507], ["Dy", 0.826, 0.2262, 0.9221], ["O", 0.7196, 0.7034, 0.4953], ["O", 0.4258, 0.67, 0.588], ["O", 0.9552, 0.1503, 0.6559], ["O", 0.2767, 0.093, 0.78], ["O", 0.6317, 0.1503, 0.6905], ["O", 0.7606, 0.2023, 0.855], ["O", 0.3987, 0.3522, 0.4716], ["O", 0.3077, 0.0298, 0.948], ["O", 0.4588, 0.3154, 0.961], ["Dy", 0.1342, 0.7074, 0.7404], ["Dy", 0.9383, 0.1793, 0.8219], ["Dy", 0.9095, 0.2737, 0.5394], ["O", 0.1088, 0.6279, 0.4765], ["Si", 0.824, 0.4388, 0.645], ["O", 0.8795, 0.8799, 0.4733], ["Dy", 0.9124, 0.8524, 0.7987], ["O", 0.9533, 0.6697, 0.77], ["Dy", 0.3358, 0.7766, 0.6407], ["O", 0.2093, 0.6566, 0.6779], ["O", 0.0006, 0.1797, 0.8898], ["O", 0.8135, 0.9743, 0.8417], ["O", 0.5799, 0.1468, 0.5991], ["O", 0.1758, 0.3182, 0.6909], ["O", 0.125, 0.1518, 0.9826], ["O", 0.3742, 0.4257, 0.5816], ["O", 0.0685, 0.8737, 0.9331], ["Dy", 0.3393, 0.5852, 0.8105], ["O", 0.076, 0.9794, 0.4938], ["O", 0.135, 0.9134, 0.752], ["Dy", 0.9499, 0.9397, 0.5523], ["O", 0.8966, 0.7355, 0.9557], ["O", 0.5243, 0.0141, 0.8746], ["O", 0.7713, 0.5657, 0.8391], ["O", 0.8352, 0.5856, 0.6444], ["Dy", 0.412, 0.463, 0.9076], ["O", 0.8639, 0.3622, 0.6003], ["Dy", 0.3738, 0.2778, 0.8132], ["O", 0.948, 0.4584, 0.5051], ["Dy", 0.6929, 0.3726, 0.8332], ["O", 0.1806, 0.9562, 0.6592], ["O", 0.5022, 0.3139, 0.8699], ["O", 0.6699, 0.7572, 0.8733], ["Dy", 0.3697, 0.9305, 0.7483], ["O", 0.8213, 0.0937, 0.5582], ["O", 0.2848, 0.1502, 0.4994], ["Dy", 0.2668, 0.9534, 0.5238], ["O", 0.544, 0.6298, 0.8149], ["O", 0.6333, 0.6328, 0.9872], ["O", 0.8643, 0.3547, 0.7899], ["O", 0.2956, 0.426, 0.8524], ["O", 0.9231, 0.4008, 0.6821], ["O", 0.6225, 0.159, 0.9809], ["Dy", 0.6395, 0.0614, 0.8217], ["O", 0.6589, 0.5954, 0.5752], ["Dy", 0.453, 0.1419, 0.6514], ["Dy", 0.2538, 0.5805, 0.5622], ["O", 0.7909, 0.025, 0.9471], ["O", 0.3045, 0.7607, 0.5033], ["O", 0.1228, 0.4938, 0.6076], ["O", 0.0272, 0.5158, 0.8838], ["O", 0.548, 0.532, 0.4945], ["O", 0.8426, 0.9666, 0.7444], ["O", 0.6701, 0.5165, 0.7361], ["O", 0.9181, 0.7851, 0.5897], ["Dy", 0.4406, 0.154, 0.9131], ["O", 0.266, 0.873, 0.8727], ["O", 0.9757, 0.767, 0.6904], ["O", 0.2763, 0.1874, 0.8777], ["O", 0.0438, 0.132, 0.7534], ["O", 0.6738, 0.7579, 0.6922], ["O", 0.7296, 0.7495, 0.7849], ["Dy", 0.0462, 0.6672, 0.6314], ["O", 0.76, 0.4057, 0.9054], ["O", 0.6269, 0.1079, 0.4714], ["O", 0.4466, 0.335, 0.6737], ["O", 0.3511, 0.7325, 0.7555], ["O", 0.3618, 0.6438, 0.8823], ["O", 0.1893, 0.4369, 0.5129], ["Dy", 0.9793, 0.9768, 0.6908], ["Dy", 0.0366, 0.3302, 0.7385], ["Dy", 0.4529, 0.8229, 0.8864], ["O", 0.4021, 0.4351, 0.7629], ["Dy", 0.7454, 0.7706, 0.6203], ["O", 0.259, 0.165, 0.6176], ["Dy", 0.7657, 0.1572, 0.6359], ["Dy", 0.6285, 0.0412, 0.5459], ["Si", 0.1383, 0.0427, 0.7782], ["Dy", 0.5368, 0.726, 0.5337], ["Dy", 0.5409, 0.6611, 0.735]]}, "definitions": "The barrier for holes is the channel's valence edge less the insulator's, and that for electrons is the insulator's conduction edge less the channel's. By our own rule, the glass's valence edge passes over one filled level for every 20 anions, which in oxides usually puts it 0.2 to 0.7 eV under the highest, and with nitrogen can put it further. Its conduction edge passes over up to as many empty levels that are spread over fewer than ten atoms.", "run_times": ["r²SCAN and HSE06 on the channel's crystal in our DFT code (8 atoms): 40 s on 16 vCPUs (AMD EPYC).", "melt, quench and vibrations of the glass with PET-MAD, 6 runs (102 atoms): 1,871 to 2,344 s each on 4 vCPUs (AMD EPYC, Intel Xeon).", "r²SCAN relaxation of the glass in our DFT code, 6 runs (102 atoms): 235 to 372 s each on 16 vCPUs (AMD EPYC, Intel Xeon).", "levels of the glass in our DFT code, once with HSE06 and twice with dielectric-dependent PBE0, 6 runs (102 atoms): 291 to 630 s each on 16 vCPUs (AMD EPYC, Intel Xeon).", "melt and quench of the insulator on the channel with PET-MAD, 10 runs (216 atoms): 834 to 1,366 s each on 16 vCPUs (AMD EPYC).", "r²SCAN relaxation of the stack in our DFT code, 10 runs (216 atoms): 158 to 418 s each on 16 vCPUs (AMD EPYC, Intel Xeon)."]}